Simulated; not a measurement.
{"formula": "Ta4V2Au3C3", "space_group": "C2/c", "property": "Mössbauer parameters", "of": {"nucleus": "197Au"}, "method": {"name": "r²SCAN", "program": "dft", "known_error": "Those of linear gold(I) were 11 to 38% too small, and those of square-planar gold(III) up to 1.9 mm/s off, most of all where the measured one is near zero."}, "notes": ["Spin–orbit coupling is left out, which can move the gradients at and beside Ta and Au. In our tests it moved some heavy elements' by next to nothing, and Bi's in Bi₂Se₃ by over half.", "The line was fitted to shifts from −1.47 to +2.45 mm/s, so one outside that range may be further off."], "structure": {"cell": {"a": 9.256, "b": 5.346, "c": 13.903, "beta": 102.78}, "sites": [["Ta", "8f", 0.1128, 0.0825, 0.0891], ["Ta", "8f", 0.2202, 0.0835, 0.411], ["V", "8f", 0.0586, 0.4163, 0.9241], ["Au", "4e", 0, 0.8941, 0.25], ["Au", "8f", 0.1557, 0.4275, 0.2498], ["C", "4c", 0.25, 0.25, 0], ["C", "8f", 0.0824, 0.2528, 0.5]], "relaxed_in": "r²SCAN", "starting_structure": "a calculated one from the Open Quantum Materials Database"}, "values": {"sites": {"Au1": {"isomer_shift_mm_per_s": null, "quadrupole_splitting_mm_per_s": -3.69, "Vzz_1e21_V_per_m2": -34.6, "asymmetry": 0.19, "Vzz_axis": "at 40° to its shortest bond (to Ta)"}, "Au2": {"isomer_shift_mm_per_s": null, "quadrupole_splitting_mm_per_s": -3.69, "Vzz_1e21_V_per_m2": -34.5, "asymmetry": 0.19, "Vzz_axis": "at 40° to its shortest bond (to Ta)"}}}, "ground_state": {"method": "r²SCAN", "program": "dft", "energy_above_hull_meV_per_atom": 38, "magnetic_order": "none"}, "notes_on_the_results": {"notes": ["The parameters are for atoms at rest. Velocities are for the γ ray of 77.3 keV. The splitting has the sign of eQVzz, for the ground level's tabulated quadrupole moment Q of +547 mb (Stone, IAEA, INDC(NDS)-0833, 2021). A site's number counts its element's sites in the structure's order.", "At Au1 the isomer shift comes out as +4.10 mm/s.", "At Au2 the isomer shift comes out as +4.08 mm/s.", "By Löwdin's projections in the DFT code, Au1's d orbitals hold 9.56 electrons, and dxy + dx²−y² − (dxz + dyz)/2 − dz² is +0.09, with z along the axis of Vzz; Au2's d orbitals hold 9.56 electrons, and dxy + dx²−y² − (dxz + dyz)/2 − dz² is +0.09, with z along the axis of Vzz. These counts move charge from anions to cations, so they compare only between sites with like neighbours, and to about 0.03 electron. A positive imbalance makes Vzz more positive, but uneven p orbitals, which aren't counted, often outweigh it.", "The isomer shift is against a source in Pt, from the density at the nucleus by a straight line that is fitted to the measured shifts of 12 sites. It misses those by nearly a fifth of their range, so the shift isn't given as a value."]}, "run_times": {"this_property": ["r²SCAN single point with electric field gradients (24 atoms, 576 k-points): 2.6 min on 16 vCPUs (Intel Xeon).", "r²SCAN single point with electric field gradients on a coarser k-mesh as a check (24 atoms, 300 k-points): 7.2 min on 4 vCPUs (Intel Xeon).", "r²SCAN single point (24 atoms, 300 k-points): 30 s on 16 vCPUs (AMD EPYC).", "Together these used 79 vCPU-minutes."]}}